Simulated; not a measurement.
{"formula": "C4H4N4O2", "space_group": "P2_1/c", "property": "Bader charges", "method": {"name": "r²SCAN+rVV10, with Bader's analysis of the density", "program": "our DFT code", "known_error": "In our tests on over 100 crystals, our DFT code's and VASP's mean charges of an element differed by 0.01 e in the median, and by about 0.3 e at most, in perchlorates, where our DFT code's match a calculation with all the electrons."}, "notes": ["Sites are numbered by element in the order of the structure's list, and are given only where an element's atoms differ by 0.05 e or more.", "A Bader charge is not an oxidation state: in a salt it's usually smaller, and in an alloy it also counts how the atoms share the space.", "Our own script averages the atoms' charges, and gives any maximum of the density on a bond between two like atoms of a non-metal or metalloid to those atoms.", "The remaining notes are on the crystal's structure and ground state.", "In a crystal of molecules, the gap in r²SCAN+rVV10 was typically 35 to 45% narrower than by G₀W₀ in our tests."], "caution": "The crystal's structure or ground state is in some doubt; see the notes after the results.", "values": {"mean_charges_e": {"C": 0.82, "H": 0.33, "O": -0.51, "N": -0.89}, "charges_of_unlike_sites_e": {"C1": 1.64, "C2": 0.3, "C3": 0.66, "C4": 0.66, "H1": 0.49, "H2": 0.17, "H3": 0.52, "H4": 0.15, "N1": -1.26, "N2": -1.32, "N3": 0.3, "N4": -1.28}, "mean_basin_volumes_Å3": {"C": 7.8, "H": 4.0, "O": 16.9, "N": 13.1}}, "structure": {"cell": {"a": 4.957, "b": 17.406, "c": 6.51, "beta": 101.69}, "sites": [["C", "4e", 0.0997, 0.0056, 0.2916], ["C", "4e", 0.1214, 0.6421, 0.3178], ["C", "4e", 0.1415, 0.1363, 0.3077], ["C", "4e", 0.2673, 0.5745, 0.3811], ["H", "4e", 0.1129, 0.6112, 0.8026], ["H", "4e", 0.2599, 0.1872, 0.364], ["H", "4e", 0.4089, 0.5644, 0.9397], ["H", "4e", 0.4726, 0.5763, 0.4786], ["O", "4e", 0.0919, 0.7273, 0.8233], ["O", "4e", 0.4705, 0.7186, 0.4875], ["N", "4e", 0.1592, 0.5065, 0.3271], ["N", "4e", 0.217, 0.5619, 0.8436], ["N", "4e", 0.2358, 0.7154, 0.3798], ["N", "4e", 0.2521, 0.0688, 0.3632]], "relaxed_in": "r²SCAN+rVV10", "starting_structure": "a measured one from the Crystallography Open Database"}, "ground_state": {"method": "r²SCAN+rVV10", "program": "our DFT code", "energy_above_hull_meV_per_atom": 386, "magnetic_order": "none"}, "notes_on_the_results": {"notes": ["The basins leave out 3% of the cell, where the density is under 0.001 electrons per bohr³.", "The remaining notes are on the crystal's structure and ground state.", "Its volume ends 8% smaller than in the measured structure from which it began. The calculation leaves out thermal and zero-point expansion.", "Another structure of this formula, one from the Materials Project in space group Pnma, made of separate C₂H₂ON₂ molecules, lies 129 meV per atom below the crystal."]}, "run_times": {"this_property": ["Our DFT code, r²SCAN+rVV10 single point with Bader charges (56 atoms, 80 k-points): 44 s on 16 vCPUs (Intel Xeon)."]}}